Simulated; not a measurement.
{"formula": "La4As2O3S6", "space_group": "Iba2", "property": "electronic permittivity and Born charges", "method": {"name": "HSE06 perturbation theory, with the ions held, on the structure from r²SCAN", "program": "dft", "known_error": "In our tests of HSE06 on 19 crystals without moments, the electronic permittivity was typically 2% from the measured one, and at worst 35% too low."}, "notes": ["Those differ slightly, which adds to the error of any difference between the runs, and can by itself fail a check.", "The indices and the reflectance, at normal incidence, hold well below the gap and above the vibrations, and the polarisability is by Clausius and Mossotti's relation. A single permittivity is a mean over directions, and the single index and the reflectance follow from the mean electronic permittivity. The principal indices are listed lowest first, and the birefringence is their spread.", "Tensors have x along a and y in the plane of a and b, and a Born tensor is that of the atom at its site's listed position, with a row for each direction of the field. An element's sites are numbered in the structure's order.", "The structure's stability wasn't tested in HSE06.", "The remaining notes are on the crystal's structure and ground state.", "The gap in r²SCAN is typically 20 to 30% too narrow, by our tests."], "caution": "Some of these results are doubtful; see the notes after them.", "structure": {"cell": {"a": 12.142, "b": 19.193, "c": 5.887}, "sites": [["La", "8c", 0.101, 0.0745, 0.0004], ["La", "8c", 0.1082, 0.2212, 0.5], ["As", "8c", 0.1259, 0.3939, 0.1117], ["O", "4a", 0, 0, 0.2569], ["O", "8c", 0.0004, 0.1559, 0.7553], ["S", "8c", 0.1325, 0.2784, 0.0021], ["S", "8c", 0.1605, 0.3757, 0.48], ["S", "8c", 0.202, 0.0758, 0.4996]], "relaxed_in": "r²SCAN", "starting_structure": "a calculated one from the Materials Project"}, "values": {"electronic_permittivity": 5.05, "refractive_index": 2.25, "principal_refractive_indices": [2.197, 2.243, 2.297], "birefringence": 0.1, "reflectance_below_the_gap": 0.147, "electronic_polarisability_Å3_per_formula_unit": 47.0, "electronic_permittivity_tensor": [[5.03, 0, 0], [0, 4.83, 0], [0, 0, 5.28]], "born_charges_e": [{"site": "La1", "mean": 4.43, "tensor": [[4.18, 0.05, 0.02], [0.17, 4.77, 0.01], [-0.38, -0.18, 4.35]]}, {"site": "La2", "mean": 3.95, "tensor": [[4.2, 0.46, 0.03], [0.14, 3.66, -0.02], [-0.13, -0.47, 3.99]]}, {"site": "As", "mean": 1.88, "tensor": [[1.86, 0.72, -0.26], [0.73, 1.49, -0.01], [-0.12, 0.12, 2.3]]}, {"site": "O1", "mean": -3.24, "tensor": [[-3.11, 0.04, 0], [0.08, -3.54, 0], [0, 0, -3.06]]}, {"site": "O2", "mean": -2.96, "tensor": [[-2.93, 0.07, 0.43], [0.09, -2.91, -0.01], [0.5, 0.01, -3.06]]}, {"site": "S1", "mean": -1.94, "tensor": [[-1.89, -0.5, -0.06], [-0.14, -1.86, -0.28], [0.04, -0.54, -2.07]]}, {"site": "S2", "mean": -1.75, "tensor": [[-1.63, -0.42, 0.07], [-0.39, -1.45, 0.09], [-0.44, 0.53, -2.18]]}, {"site": "S3", "mean": -1.99, "tensor": [[-2.23, -0.29, -0.4], [-0.74, -1.93, -0.2], [-0.44, -0.09, -1.8]]}]}, "ground_state": {"method": "r²SCAN", "program": "dft", "energy_above_hull_meV_per_atom": 0, "magnetic_order": "none"}, "notes_on_the_results": {"notes": ["The field's k-mesh was a little too coarse. So HSE06's response is corrected by two thirds of the change that r²SCAN shows from that mesh to a converged one, since HSE06's electronic permittivity changed by about that share in our tests. Uncorrected, the mean electronic permittivity is 4.99."]}, "run_times": {"this_property": ["HSE06 single point (30 atoms, 9 k-points): 45 s on 16 vCPUs (Intel Xeon).", "HSE06 DFPT permittivity and Born charges with their ground state (30 atoms, 9 k-points): 30 min on 32 vCPUs (Intel Xeon).", "r²SCAN DFPT permittivity and Born charges with their ground state (30 atoms, 9 k-points): 5.3 min on 16 vCPUs (Intel Xeon).", "r²SCAN DFPT permittivity and Born charges with their ground state (30 atoms, 24 k-points, further k-points of its own for the field's response): 48 s on 16 vCPUs (AMD EPYC).", "Together these used 18 vCPU-hours."]}}